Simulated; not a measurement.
{"formula": "RbYFeBr6", "space_group": "C2", "property": "magnetic ordering temperature, exchange couplings and magnons", "method": {"name": "r²SCAN+U+rVV10 (U = 2.5 eV on Fe) fit to collinear orders' energies, with a classical Monte Carlo", "program": "The DFT code and UppASD 6.0.2", "known_error": "On oxides and fluorides with a U it was mostly too low, and came within a quarter of the measured ordering temperature for 7 of 9 in our first test but only 1 of 11 in a second, where it gave 0.1 to 2 times the measured one, and it was far too high for a ferromagnetic iodide."}, "notes": ["These values belong to the calculated collinear order, which may well not be the real one, and another order would have others.", "The couplings are from the energies of collinear orders, with the relaxed crystal held. 11 runs were made, in cells of up to 36 atoms. The k-meshes have 8 to 18 points.", "The Curie–Weiss temperature is much rougher than an ordering temperature, and can have the wrong sign where couplings compete.", "With the same couplings, quantum spins S would have mean-field and Curie–Weiss temperatures (S + 1)/S times as large as these classical ones.", "With a U the couplings and magnons may still be too strong. Classical spins order too low, which can hide that in the temperature.", "The remaining notes are on the crystal's structure and ground state.", "The crystal's structure is within 0.1 Å of space group P312.", "In our tests on five chlorides and bromides, the gap in r²SCAN with a U was up to 1.5 eV too narrow.", "r²SCAN+U+rVV10 can choose the wrong magnetic order, or give one to a crystal that really has none.", "With a U, an order of the d orbitals can distort a crystal far more than it really does."], "caution": "Some of these results are doubtful; see the notes after them.", "values": {"neel_temperature_K": null}, "structure": {"cell": {"a": 7.044, "b": 12.151, "c": 7.396, "beta": 90.39}, "sites": [["Rb", "2a", 0, 0, 0], ["Y", "2b", 0, 0.3316, 0.5], ["Fe", "2b", 0, 0.6673, 0.5], ["Br", "4c", 0.1297, 0.508, 0.7105], ["Br", "4c", 0.173, 0.8123, 0.7097], ["Br", "4c", 0.1971, 0.1828, 0.716]], "relaxed_in": "r²SCAN+U+rVV10 (U = 2.5 eV on Fe)", "starting_structure": "a calculated one from the Alexandria database"}, "ground_state": {"method": "r²SCAN+U+rVV10", "program": "dft", "energy_above_hull_meV_per_atom": 36, "magnetic_order": "antiferromagnetic", "kind_of_order_is_decided_in_this_method": false}, "notes_on_the_results": {"notes": ["The fit is too poor for any of the figures below to be given as a value. Such a misfit comes from couplings of more than two spins, from orbitals that are filled differently in different orders, or from longer couplings than could be fitted.", "They are fitted to E = −Σ J e·e over pairs of unit vectors, so a positive J favours parallel spins. There are 4 couplings, out to 7.4 Å, which take in those of longer bonds. Of the couplings, 1 is too small to tell from none, and taken as none. The fit misses the energies by 0.03 meV per spin, where those energies span 0.36 meV per spin. The spins are Fe 4.0 μB, by the orders' net moments.", "The chief couplings in meV, each with the first atom's number of such neighbours and how their spins lie: Fe–Fe −0.07 (2 at 7.02 Å, parallel), −0.05 (2 at 7.02 Å, opposed), −0.09 (2 at 7.04 Å, opposed).", "All of one atom's couplings add up to: Fe +0.16 meV. In such a sum each counts as positive where it favours this order. In the model, parallel spins lie 0.30 meV per spin above this order, with the structure held.", "Cooled in UppASD, the model ends in a spiral or canted state, 0.04 meV per spin below this order. That gain is 30.2% of the cooled state's energy. In that state the Fe–Fe pairs at 7.02 Å that are parallel in this order have a mean cosine of −0.60, and the Fe–Fe pairs at 7.02 Å that are opposed in this order have a mean cosine of +0.06. The gain is under twice what the fit misses its own energies by, so it doesn't show which state is really lower.", "In a classical Monte Carlo (UppASD) the cooled state orders at 0.23 K, against 0.89 K in mean field. That state isn't the collinear order that was calculated. In one direction its order has next to no stiffness, since its layers or chains are hardly coupled or since couplings cancel, and a lone layer or chain of such spins never quite orders. So the Monte Carlo's figure is only an estimate: the temperature at which the order spreads across the finite sample that was simulated, or across one of its layers. Whether and where the real crystal orders would depend on its anisotropy and on quantum fluctuations, which are left out. The Curie–Weiss temperature is −1.7 K for these classical spins.", "The remaining notes are on the crystal's structure and ground state.", "The crystal's relaxation began in space group P312 with 9 atoms in the primitive cell, and didn't keep that symmetry.", "The magnetic order is undecided, since the lowest states are too close to rank with confidence. The spins lie 7.0 Å or more apart and hardly couple, so they would be paramagnetic at all but the lowest temperatures.", "The gap depends on the order: in r²SCAN+U+rVV10 and on the same k-points, another state, with a net moment of 4.0 μB per formula unit, has a gap that is 0.08 eV narrower."]}, "run_times": {"this_property": ["r²SCAN+U+rVV10 single point, 11 runs (spin-polarised): from 24 s (18 atoms, 18 k-points) to 2.5 min (36 atoms, 12 k-points) on 16 vCPUs (Intel Xeon), summing to 14 min.", "UppASD, classical Heisenberg Monte Carlo temperature scan with the model's ground state (2 spins and 6 couplings per cell, supercells of some thousands of spins): 59 s on 16 vCPUs (AMD EPYC).", "Together these used 4.0 vCPU-hours."]}}